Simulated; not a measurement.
{"formula": "Sr2Zn(BO3)2", "space_group": "C2/m", "property": "refractive index and optical absorption", "method": {"name": "r²SCAN by independent particles, moved to HSE06's gap, without excitons, local fields, phonons or spin–orbit coupling", "program": "dft", "known_error": "In our tests on 54 crystals with direct gaps over 1.2 eV, it missed the refractive index measured below the gap by 3% on average, while Abbe numbers were about a quarter too high, and absorption near the edge was often only half the measured."}, "notes": ["The remaining notes are on the crystal's structure and ground state.", "The gap in r²SCAN is typically 20 to 30% too narrow, by our tests."], "values": {"refractive_index_at_long_wavelengths": 1.75, "electronic_permittivity": 3.06, "refractive_index_at_589_nm": 1.77, "refractive_index_at_589_nm_by_polarisation": {"at 10° from c": 1.73, "along b": 1.78, "at 17° from a": 1.79}, "birefringence_at_long_wavelengths": 0.062, "birefringence_at_589_nm": 0.064, "abbe_number": 65, "onset_of_direct_absorption_at_1_per_μm_eV": 6.66, "onset_above_band_gap_eV": 0.82, "onset_of_direct_absorption_at_10_per_μm_eV": 7.6, "direct_absorption_at_589_nm_per_μm": 0, "efficiency_of_an_ideal_solar_cell_0.5_μm_thick_by_direct_absorption_percent": 0.0}, "structure": {"cell": {"a": 9.151, "b": 5.118, "c": 6.075, "beta": 117.88}, "sites": [["Sr", "4i", 0.2071, 0, 0.6866], ["Zn", "2a", 0, 0, 0], ["B", "4i", 0.4432, 0, 0.2366], ["O", "4i", 0.2772, 0, 0.1628], ["O", "8j", 0.0299, 0.2677, 0.2727]], "relaxed_in": "r²SCAN", "starting_structure": "a calculated one from the Open Quantum Materials Database"}, "ground_state": {"method": "r²SCAN", "program": "dft", "energy_above_hull_meV_per_atom": 10, "magnetic_order": "none"}, "notes_on_the_results": {"notes": ["Every transition is moved up by 1.21 eV, which makes the least direct gap 5.83 eV, as in HSE06. That is also its band gap.", "The transition across r²SCAN's least direct gap, at Γ, is forbidden or nearly so: its Kane energy 2|p|²/m is under 0.01 eV. The first transition at that point whose mean Kane energy is 1 eV or more lies 0.81 eV higher.", "Direct absorption that is under 1 per μm, but can still matter in a thick piece, begins at the least direct gap of 5.83 eV.", "Some polarisation reaches 1 per μm at 6.42 eV, and at 7.48 eV all of them do, a spread of 1.05 eV. The first polarisation lies along b and the last at 10° from c, 90° apart.", "Up to 13 eV, the mean ε₂, smoothed, has a peak of 4.4 at 9.6 eV.", "The onsets share the error of HSE06's gap. In our tests on crystals other than halides to which it gave 4 to 6 eV, HSE06 missed 14 measured band gaps by 0.4 eV on average, nearly always too narrow, and 28 edges of absorption by as much, either way."]}, "run_times": {"this_property": ["HSE06 single point with band energies (11 atoms, 45 k-points, bands at 3 k-points): 13 s on 16 vCPUs (AMD EPYC).", "r²SCAN single point with independent-particle optics, 2 runs (11 atoms, 144 k-points): 13 s (1 k-point for the optics, 30 empty bands) and 4.1 min (40 empty bands) on 4 vCPUs (AMD EPYC).", "Together these used 21 vCPU-minutes."]}}